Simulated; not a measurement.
{"formula": "Mo3Te4Se2", "space_group": "P3m1", "property": "dielectric response", "method": {"name": "r²SCAN perturbation theory for the field, and r²SCAN+rVV10 finite displacements for the vibrations, at 0 K", "program": "dft", "known_error": "In our tests against measurements, in r²SCAN, electronic permittivities over 5, in transition metals' compounds, were typically 16% too high (12 crystals), and static ones under 20 in those compounds were 13% off (10, mostly measured at room temperature)."}, "notes": ["In our tests on crystals that have gaps under 1.5 eV and no Pb or Bi, the electronic permittivity was up to 40% off.", "The indices and the reflectance, at normal incidence, hold well below the gap and above the vibrations, and the polarisability is by Clausius and Mossotti's relation. A single permittivity is a mean over directions, and the single index and the reflectance follow from the mean electronic permittivity. The principal indices are listed lowest first, and the birefringence is their spread.", "Tensors have x along a and y in the plane of a and b, and a Born tensor is that of the atom at its site's listed position, with a row for each direction of the field. An element's sites are numbered in the structure's order.", "The listed frequencies are harmonic, at Γ and transverse, with each degenerate set given once. Stability away from Γ wasn't calculated.", "The values leave out spin–orbit coupling."], "caution": "Some of these results are doubtful; see the notes after them.", "values": {"static_permittivity": 15.0, "electronic_permittivity": 14.2, "ionic_permittivity": 0.85, "refractive_index": 3.77, "principal_refractive_indices": [2.621, 4.223, 4.223], "birefringence": 1.602, "reflectance_below_the_gap": 0.337, "electronic_polarisability_Å3_per_formula_unit": 43.1, "static_permittivity_tensor": [[19.1, 0, 0], [0, 19.1, 0], [0, 0, 6.97]], "electronic_permittivity_tensor": [[17.8, 0, 0], [0, 17.8, 0], [0, 0, 6.87]], "born_charges_e": [{"site": "Mo1", "mean": -2.45, "tensor": [[-3.19, 0, 0], [0, -3.19, 0], [0, 0, -0.98]]}, {"site": "Mo2", "mean": -1.25, "tensor": [[-1.44, 0, 0], [0, -1.44, 0], [0, 0, -0.88]]}, {"site": "Mo3", "mean": -2.46, "tensor": [[-3.2, 0, 0], [0, -3.2, 0], [0, 0, -0.97]]}, {"site": "Te1", "mean": 1.21, "tensor": [[1.6, 0, 0], [0, 1.6, 0], [0, 0, 0.45]]}, {"site": "Te2", "mean": 1.23, "tensor": [[1.6, 0, 0], [0, 1.6, 0], [0, 0, 0.49]]}, {"site": "Te3", "mean": 1.22, "tensor": [[1.59, 0, 0], [0, 1.59, 0], [0, 0, 0.46]]}, {"site": "Te4", "mean": 1.22, "tensor": [[1.59, 0, 0], [0, 1.59, 0], [0, 0, 0.47]]}, {"site": "Se1", "mean": 0.63, "tensor": [[0.72, 0, 0], [0, 0.72, 0], [0, 0, 0.45]]}, {"site": "Se2", "mean": 0.66, "tensor": [[0.73, 0, 0], [0, 0.73, 0], [0, 0, 0.51]]}], "infrared_active_frequencies_cm-1": [6, 21, 29, 34, 120, 121, 160, 175, 177, 241, 241, 241, 268, 294, 296, 337], "permittivity_that_each_adds": [0.0, 0.0, 0.0, 0.0, 0.0, 0.0, 0.0, 0.0, 0.0, 0.0, 0.39, 0.35, 0.07, 0.02, 0.0, 0.01], "other_optical_frequencies_cm-1": [], "highest_polar_longitudinal_frequency_cm-1": 337}, "structure": {"cell": {"a": 3.457, "c": 21.417}, "sites": [["Mo", "1a", 0, 0, 0], ["Mo", "1a", 0, 0, 0.3479], ["Mo", "1b", "1/3", "2/3", 0.6648], ["Te", "1a", 0, 0, 0.5795], ["Te", "1a", 0, 0, 0.7501], ["Te", "1b", "1/3", "2/3", 0.0853], ["Te", "1b", "1/3", "2/3", 0.9147], ["Se", "1b", "1/3", "2/3", 0.2728], ["Se", "1b", "1/3", "2/3", 0.4232]], "relaxed_in": "r²SCAN+rVV10", "starting_structure": "a calculated one from the Alexandria database"}, "ground_state": {"method": "r²SCAN+rVV10", "program": "dft", "energy_above_hull_meV_per_atom": 38, "magnetic_order": "none"}, "notes_on_the_results": {"notes": ["The least direct gap is only 0.38 eV in r²SCAN+rVV10, whose gaps are usually too narrow, so the electronic permittivity and the figures that grow with it may be too large. In our tests r²SCAN's ε∞ was 7% above measurement in GaAs, but 29% in Cu₂O, whose band edge has d states.", "Of the 0.85 that the ions add to the mean permittivity, 0.39 comes from the vibration at 241 cm⁻¹ (kinetic energy 73% Mo and 27% Te), 0.35 from that at 241 cm⁻¹ (73% Mo and 27% Te) and 0.07 from that at 268 cm⁻¹ (62% Mo and 38% Se). The polar vibrations' mean frequency, weighted by what each adds and taken over inverse squares, is 245 cm⁻¹. That leaves out those under 241 cm⁻¹, which together add under 0.01.", "The lowest optical vibration's kinetic energy is 34% Se, 33% Mo and 33% Te, and the highest one's 62% Mo and 38% Se.", "The lowest frequency is too near zero to tell whether the crystal would distort, since for such a vibration a real one under 20 cm⁻¹ can't be told from an imaginary one.", "In this method a strain lowers the structure's energy, so it is mechanically unstable, and these values are for it undistorted.", "The remaining notes are on the crystal's structure and ground state.", "In r²SCAN+rVV10, a gap as narrow as this crystal's is often half the real one, or less."]}, "run_times": {"this_property": ["r²SCAN+rVV10 finite-difference Γ-point phonons with their ground state (9 atoms, 225 k-points): 3.5 min on 16 vCPUs (Intel Xeon).", "r²SCAN DFPT permittivity and Born charges with their ground state (9 atoms, 225 k-points, further k-points of its own for the field's response): 86 s on 16 vCPUs (AMD EPYC).", "Together these used 80 vCPU-minutes."]}}